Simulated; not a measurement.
{"formula": "BeSiP2", "space_group": "I-42d", "property": "surface energy and band edges", "of": {"face": "(0 0 1)", "terminations": ["BeSi, with 2 P at 1.27 Å beneath it as cut", "2 P, with BeSi at 1.27 Å beneath it as cut"]}, "method": {"name": "r²SCAN on a slab", "program": "dft"}, "notes": ["The cut breaks 7.6 Be–P (2.17 Å) and 7.6 Si–P (2.25 Å) bonds per nm², for the two new faces together.", "The slab's two sides differ, so its energy and stress are their means, and any pair of numbers is in the order of the terminations.", "The slab is bare and stoichiometric. A learned potential (PET-OMat) chose its cut.", "The remaining notes are on the crystal's structure and ground state.", "The gap in r²SCAN is typically 20 to 30% too narrow, by our tests."], "caution": "Some of these results are doubtful; see the notes after them.", "values": {"mean_surface_energy_J_per_m2": null, "ionisation_energy_eV": null, "electron_affinity_eV": null}, "structure": {"cell": {"a": 5.117, "c": 10.201}, "sites": [["Be", "4a", 0, 0, 0], ["Si", "4b", 0, 0, 0.5], ["P", "8d", 0.2367, 0.25, 0.125]], "relaxed_in": "r²SCAN", "starting_structure": "a calculated one from the Alexandria database", "slab": {"atoms": 64, "thickness_A": 20.4, "surface_cell": {"a": 7.24, "b": 7.24, "gamma": 90.0}}}, "ground_state": {"method": "r²SCAN", "program": "dft", "energy_above_hull_meV_per_atom": 0, "magnetic_order": "none"}, "notes_on_the_results": {"notes": ["As cut, the slab has an electric field inside, from a polar cut or from charge that passes between its sides, and it wasn't relaxed. Another termination of this face needn't have one. Such a field tilts a slab's levels, and makes its energy depend on its thickness. So its figures are unreliable, and none is given as a value."], "on_the_method": {"known_error": "None applies, since it gives no value."}}, "run_times": {"this_property": ["The learned potential PET-OMat, first guess at the structure, which DFT may not use (8 atoms): 10 s on 4 vCPUs (AMD EPYC).", "The learned potential PET-OMat, screening and relaxations of candidate slabs, 3 runs (at most 128 atoms): from 39 s (1 face) to 3.0 min (13 faces) on 16 vCPUs (AMD EPYC), summing to 4.8 min.", "r²SCAN relaxation in a fixed cell, 11 runs (cell with vacuum): from 9 s (24 atoms, 9 k-points, 5 steps) to 64 s (40 atoms, 48 k-points, 6 steps) on 16 vCPUs (AMD EPYC), summing to 5.3 min.", "r²SCAN single point, 9 runs: from 7 s (8 atoms, 112 k-points) to 53 s (8 atoms, 1,485 k-points) on 4 vCPUs (AMD EPYC), summing to 2.9 min.", "r²SCAN single point, 19 runs: from 9 s (48 atoms, 4 k-points, cell with vacuum) to 74 s (40 atoms, 99 k-points, cell with vacuum) on 16 vCPUs (AMD EPYC), summing to 8.9 min.", "r²SCAN single point with band energies, 4 runs (cell with vacuum): from 37 s (40 atoms, 16 k-points, bands at 20 k-points) to 77 s (80 atoms, 12 k-points, bands at 17 k-points) on 16 vCPUs (AMD EPYC), summing to 4.0 min.", "r²SCAN single point with band energies, 2 runs (8 atoms, bands at 1 k-point): 5 s (147 k-points) and 6 s (75 k-points) on 4 vCPUs (AMD EPYC).", "HSE06 single point with band energies (8 atoms, 147 k-points, bands at 2 k-points): 31 s on 16 vCPUs (Intel Xeon).", "HSE06 single point, 5 runs (cell with vacuum): from 46 s (24 atoms, 4 k-points) to 12 min (48 atoms, 8 k-points) on 16 vCPUs (AMD EPYC), summing to 28 min.", "Together these used 14 vCPU-hours.", "These runs were for 6 cuts of its faces together."]}}